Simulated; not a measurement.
{"formula": "Ba2ZrTiO6", "space_group": "Fm-3m", "property": "Seebeck coefficient against doping and temperature", "of": {"carriers": "holes"}, "method": {"name": "Boltzmann equation at a constant relaxation time, on r²SCAN's bands with spin–orbit coupling", "program": "The DFT code and BoltzTraP2 26.3.1"}, "notes": ["BoltzTraP2 interpolated the bands from 85 k-points that symmetry leaves distinct, and misses further points near the edges by about 1 meV.", "Each mass is that of one parabolic band with as many holes and the same conductivity or Seebeck coefficient.", "While one sign of carrier conducts, the coefficient depends on how the relaxation time changes with energy, and not on its length. The second set of values has scattering in proportion to the density of states, which in doped crystals missed measurements by more, nearly always falling short, and sometimes had the wrong sign.", "Doping only moves the Fermi level in the static crystal's bands, which is crude at 10²¹ per cm³. Phonon drag and polarons are left out, and whether the crystal can be so doped or so heated isn't calculated.", "The remaining notes are on the crystal's structure and ground state.", "The gap in r²SCAN is typically 20 to 30% too narrow, by our tests."], "caution": "Some of these results are doubtful; see the notes after them.", "structure": {"cell": {"a": 8.191}, "sites": [["Ba", "8c", 0.25, 0.25, 0.25], ["Zr", "4a", 0, 0, 0], ["Ti", "4b", 0.5, 0.5, 0.5], ["O", "24e", 0.2573, 0, 0]], "relaxed_in": "r²SCAN", "starting_structure": "a calculated one from the Open Quantum Materials Database"}, "values": {"net_doping_per_cm3": [1e+18, 1e+19, 1e+20, 1e+21], "seebeck_coefficient_microvolt_per_K": {"300 K": [743, 545, 348, 163], "600 K": [819, 620, 422, 226], "900 K": [854, 656, 457, 259]}, "seebeck_coefficient_with_scattering_by_density_of_states_microvolt_per_K": {"300 K": [679, 482, 290, 137], "600 K": [789, 591, 394, 206], "900 K": [830, 631, 433, 237]}, "conductivity_over_relaxation_time_1e18_per_ohm_m_s": {"300 K": [0.014, 0.14, 1.4, 13], "600 K": [0.013, 0.13, 1.3, 13], "900 K": [0.013, 0.13, 1.3, 12]}, "fermi_level_below_the_valence_band_top_eV": {"300 K": [-0.15, -0.09, -0.03, 0.04], "600 K": [-0.36, -0.24, -0.12, 0.01], "900 K": [-0.59, -0.41, -0.23, -0.04]}, "conductivity_mass_in_electron_masses": {"300 K": [2.0, 2.0, 2.0, 2.1], "600 K": [2.1, 2.1, 2.1, 2.2], "900 K": [2.2, 2.2, 2.2, 2.3]}, "seebeck_mass_in_electron_masses": {"300 K": [6.9, 6.9, 6.9, 6.9], "600 K": [6.2, 6.2, 6.2, 6.0], "900 K": [5.4, 5.4, 5.4, 5.3]}, "highest_power_factor_over_relaxation_time_1e10_W_per_m_K2_s": {"300 K": 36, "600 K": 67, "900 K": 83}, "doping_at_that_power_factor_per_cm3": {"300 K": 1e+21, "600 K": 1e+21, "900 K": 1e+21}, "seebeck_coefficient_at_that_power_factor_microvolt_per_K": {"300 K": 163, "600 K": 226, "900 K": 259}, "gap_of_these_bands_eV": 2.79}, "ground_state": {"method": "r²SCAN", "program": "dft", "energy_above_hull_meV_per_atom": 1, "magnetic_order": "none"}, "notes_on_the_results": {"notes": ["The bands have a gap of 2.79 eV, against a gap of 2.81 eV without spin–orbit coupling.", "Within 0.3 eV of their top, the valence bands have maxima at Γ (one valley, shared by 2 bands), at Γ (one valley, 0.02 eV lower), at Γ (one valley, shared by 2 bands, 0.16 eV lower) and at Γ (one valley, 0.28 eV lower).", "The highest power factor is sought among the dopings of 10¹⁷ to 10²¹ per cm³ that give the coefficient the carriers' own sign, and leave the Fermi level within 0.5 eV of the gap. At 300, 600 and 900 K it is still rising at one of those limits."], "on_the_method": {"known_error": "In our only tests with gaps over 1 eV in r²SCAN, on three oxides and TiCoSb, whose gaps reach 2.2 eV, it fell short of all 14 measured coefficients, typically by a third."}}, "run_times": {"this_property": ["r²SCAN+SOC single point with band energies (10 atoms, 4×4×4 k-mesh, bands at 20 k-points): 13 s on 4 vCPUs (AMD EPYC).", "r²SCAN+SOC single point with band energies, 2 runs (10 atoms, 4×4×4 k-mesh): 6 s (bands at 26 k-points) and 7 s (bands at 59 k-points) on 16 vCPUs (AMD EPYC).", "BoltzTraP2, band interpolation and Boltzmann transport (10 atoms, 12 bands, 85 irreducible k-points): 5 s on 4 vCPUs (AMD EPYC).", "BoltzTraP2, band interpolation and search for valleys (10 atoms, 12 bands, 85 irreducible k-points): 3 s on 4 vCPUs (AMD EPYC).", "Together these used 4.9 vCPU-minutes."]}}